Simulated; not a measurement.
{"formula": "SrPdNpO6", "space_group": "P-31c", "property": "Bader charges", "method": {"name": "r²SCAN, with Bader's analysis of the density", "program": "our DFT code", "known_error": "In our tests on over 100 crystals, our DFT code's and VASP's mean charges of an element differed by 0.01 e in the median, and by about 0.3 e at most, in perchlorates, where our DFT code's match a calculation with all the electrons."}, "notes": ["A Bader charge is not an oxidation state: in a salt it's usually smaller, and in an alloy it also counts how the atoms share the space.", "Our own script averages the atoms' charges, and gives any maximum of the density on a bond between two like atoms of a non-metal or metalloid to those atoms.", "The values leave out spin–orbit coupling.", "The remaining notes are on the crystal's structure and ground state.", "A partly filled 5f shell has several states in r²SCAN, and a calculation can end in one that is up to 0.1 eV per atom above the lowest, with another gap and another ranking of the magnetic orders.", "The ground state's moments on neptunium are the spins alone, without the orbital moments that spin–orbit coupling brings. The real moments on neptunium, and their order, may be quite different, or they may vanish.", "r²SCAN puts the filled 5f levels of neptunium too high and the empty ones too low, so the real gap may be much wider than r²SCAN's, as it was by 1.5 to 2 eV in our tests of three dioxides.", "With spin–orbit coupling a gap in r²SCAN is usually too narrow, so it needn't be nearer the real one than the gap without.", "r²SCAN can choose the wrong magnetic order, or give one to a crystal that really has none."], "caution": "The crystal's structure or ground state is in some doubt; see the notes after the results.", "values": {"mean_charges_e": {"Sr": 1.7, "Pd": 1.49, "Np": 2.78, "O": -0.99}, "mean_basin_volumes_Å3": {"Sr": 17.7, "Pd": 11.1, "Np": 14.2, "O": 15.2}}, "structure": {"cell": {"a": 5.318, "c": 10.973}, "sites": [["Sr", "2b", 0, 0, 0], ["Pd", "2c", "1/3", "2/3", 0.25], ["Np", "2d", "2/3", "1/3", 0.25], ["O", "12i", 0.0083, 0.366, 0.1476]], "relaxed_in": "r²SCAN", "starting_structure": "a calculated one from the Alexandria database"}, "ground_state": {"method": "r²SCAN", "program": "our DFT code", "energy_above_hull_meV_per_atom": 48, "magnetic_order": "ferromagnetic", "kind_of_order_is_decided_in_this_method": false}, "notes_on_the_results": {"notes": ["The remaining notes are on the crystal's structure and ground state.", "The magnetic order is undecided, since the lowest states are too close to rank with confidence."]}, "run_times": {"this_property": ["Our DFT code, r²SCAN single point with Bader charges (18 atoms, 196 k-points, spin-polarised): 28 s on 16 vCPUs (Intel Xeon)."]}}